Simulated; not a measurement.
{"formula": "VFeP", "space_group": "P2_1/m", "property": "plasma frequency and Fermi velocity", "method": {"name": "r²SCAN", "program": "The DFT code and BoltzTraP2 26.3.1", "known_error": "In our tests on 28 metals, its plasma frequencies missed the measured ones by 13% in the median and were mostly too high, most of all in the magnets Fe and FeSn, at 1.7 and 2.6 times the measured."}, "notes": ["BoltzTraP2 interpolated the bands from 736 irreducible k-points. The sums over the Fermi surface are at 300 K, without spin–orbit coupling. The plasma frequency is Drude's, unscreened. All electrons are taken to have one mean free path λ, which isn't calculated. Correlations that make electrons heavier are left out.", "These are the figures of the magnetic order that is given, and can change much with that order.", "The remaining notes are on the crystal's structure and ground state.", "r²SCAN puts the magnetic metals Cr, Fe and Co too low in energy beside many of their compounds, so one that has been made can seem unstable, most of all where that element is among its competing phases.", "r²SCAN can give a metal moments that are too large, or that the real one lacks, and can choose the wrong order."], "caution": "The crystal's structure or ground state is in some doubt; see the notes after the results.", "structure": {"cell": {"a": 5.857, "b": 3.481, "c": 10.12, "beta": 91.19}, "sites": [["V", "2e", 0.0274, 0.25, 0.2088], ["V", "2e", 0.5309, 0.25, 0.117], ["V", "2e", 0.6507, 0.25, 0.4159], ["Fe", "2e", 0.0059, 0.25, 0.5897], ["Fe", "2e", 0.1438, 0.25, 0.9603], ["Fe", "2e", 0.6354, 0.25, 0.707], ["P", "2e", 0.2289, 0.25, 0.4177], ["P", "2e", 0.2606, 0.25, 0.7526], ["P", "2e", 0.768, 0.25, 0.9207]], "relaxed_in": "r²SCAN", "starting_structure": "a calculated one from the Alexandria database"}, "values": {"plasma_frequency_eV": 1.19, "rms_fermi_velocity_1e5_m_per_s": 1.47, "resistivity_times_mean_free_path_1e-16_ohm_m2": 54.7, "lowest_plasma_frequency_eV": 0.69, "highest_plasma_frequency_eV": 1.51, "resistivity_times_mean_free_path_along_best_axis_1e-16_ohm_m2": 37.1, "resistivity_times_mean_free_path_along_worst_axis_1e-16_ohm_m2": 132}, "ground_state": {"method": "r²SCAN", "program": "dft", "energy_above_hull_meV_per_atom": 22, "magnetic_order": "antiferromagnetic"}, "notes_on_the_results": {"notes": ["The plasma frequency is 1.51 eV along b, 1.23 at 2° from the normal to the bc plane and 0.69 at 2° from c, with a root mean square of 1.19. On their own k-mesh, these sums have 0.29 states per eV and atom at the Fermi level.", "The resistivity times λ is 37.1 × 10⁻¹⁶ Ω m² along b, 49.3 normal to the bc plane and 132 along c, with a harmonic mean of 54.7.", "The remaining notes are on the crystal's structure and ground state.", "The crystal lies 22 meV per atom above another structure of this formula, one from the Materials Project in space group Pnma."]}, "run_times": {"this_property": ["r²SCAN single point with band energies, 6 runs (18 atoms, 440 k-points, spin-polarised): from 1.9 min (bands at 104 k-points) to 3.6 min (bands at 320 k-points) on 16 vCPUs (Intel Xeon), summing to 17 min.", "BoltzTraP2, band interpolation and Boltzmann transport, 3 runs (18 atoms, 18 bands): from 5 s (104 irreducible k-points) to 6 s (736 irreducible k-points) on 4 vCPUs (Intel Xeon), summing to 16 s.", "Together these used 4.5 vCPU-hours."]}}